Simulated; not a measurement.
{"molecule": "SiH(OEt)2", "what": "The cross section and rate for the ionisation of diethoxohydridosilicon by electrons, with its polarisability, in the gas", "formula": "C4H11O2Si", "ligands": {"OEt": "ethoxo"}, "about": "Each species is calculated as one molecule in vacuum, in its lowest form found. Molecules are chosen to fill series, and some have never been made.", "series": ["The ions of MH(OEt)2, in the gas", "The ions of Si(OEt)2X, in the gas", "The ions of SiHX2, in the gas", "The ions of SiHₙ(OEt)2, in the gas", "The ions of SiH₃₋ₙ(OEt)ₙ, in the gas", "The ions of SiH(OEt)ₙ, in the gas"], "method": {"structure": "The lowest form found of the neutral, a doublet, from starts that the learned potential OrbMol-v2 proposed. It was relaxed in ωB97X-D3(BJ), in PySCF.", "cross_section": "The binary-encounter-Bethe (BEB) model of Kim and Rudd (Phys. Rev. A 50, 3954), a formula with no fitted constant, on the binding and kinetic energies of Hartree–Fock orbitals from PySCF 2.15.1. Those are in def2-TZVP. The level with the largest share (97%) of the orbital that ωB97X-D3(BJ)'s ion lacks is moved to ωB97M-V's vertical ionisation energy, as is any that lies above that, and the others keep Hartree–Fock's energies, which are often too deep. The rates depend strongly on those levels, so they're rougher than the peak. It's the total over all the ions that a collision gives, but leaves out excitation followed by autoionisation. Orbitals of like energies are listed together. Atoms beyond Ne have that basis uncontracted, and SBKJC core potentials, after Huo and Kim (Chem. Phys. Lett. 319, 576). Ionisation from those cores is left out.", "on_G₀W₀'s_levels": "The same sum, on ωB97X-D3(BJ)'s orbitals in that basis, with their binding energies from PySCF's G₀W₀ (density-fitted, by analytic continuation), and with no level moved. Each estimates a band of the photoelectron spectrum, without spin–orbit coupling, though beyond about 20 eV a real band often breaks up into satellites. Levels that DFT puts deeper than 40 eV only keep DFT's energies, and are marked so. A level's make-up is Löwdin's, in the free atoms' orbitals. Each spin has levels of its own, which only roughly stand for the ion's multiplets.", "dipole_and_polarisability": "ωB97M-V without its VV10 term, in PySCF, with all electrons in x2c-TZVPPall and diffuse functions. The polarisability is the electronic part alone, from the dipole in small static fields."}, "checks_against_measurements": ["On 13 measured peak cross sections of main-group molecules (etchants, CO2 and halides of Si, Ga, Ge and Sn), BEB on Hartree–Fock's levels is off by a mean of 1.54 Å² (20.6%), and it misses the limits that were set beforehand (20% in values, 50% in their differences, and 85% of those with the right sign). Its mean signed error is -9.8%, and its largest is 3.71 Å². Its differences between related molecules are 38% off, and 10 of the 11 that are clearly not zero have the right sign. On those 13, BEB on G₀W₀'s levels is off by 22.7%, and misses the limits too. On 7 more (alcohols, oxides of nitrogen and C2H2), which are too few to judge, the two are off by 12.5% and 20.6%, or 16.1% and 19.5% with a rough value for SiMe4.", "The rates, and the cross sections away from the peak, aren't checked.", "On 240 measured photoelectron bands up to 20 eV, of 50 small closed-shell molecules with no metal (matched in order), G₀W₀ is off by a mean of 0.24 eV (1.6%) and at most 1.0 eV, which passes the limit of 3% that was set beforehand. On 58 measured first bands of closed shells, many with heavy atoms, G₀W₀ is off by a mean of 0.15 eV (1.3%) and at most 0.5 eV, which passes the limit of 3% that was set beforehand. Radicals' aren't checked.", "On 16 measured polarisabilities (of hydrides, halides, three metallocenes and OsO4), ωB97M-V is off by a mean of 0.31 Å³ (3.6%), which passes the limit of 6% that was set beforehand, as do its trends. It had no case like this one, so this counts as unchecked."], "vertical_ionisation_energy_eV": {"ωB97M-V": 7.41, "PBE0-D3(BJ)": 7.56, "r²SCAN-D4": 7.51, "B2GP-PLYP-D3(BJ)": 7.47, "CCSD(T)": 7.5}, "Hartree–Fock_orbitals_[binding_eV,kinetic_eV,electrons]": [[8.7, 25.7, 1, "moved to the ionisation energy"], [12.0, 48.7, 1], [12.3, 45.0, 2], [12.6, 47.0, 1], [12.7, 43.3, 2], [12.9, 47.8, 1], [13.1, 39.8, 1], [13.7, 30.1, 1], [14.1, 31.5, 1], [14.4, 34.2, 4], [14.6, 33.6, 2], [15.2, 29.7, 2], [15.7, 44.0, 2], [16.3, 38.7, 2], [17.7, 31.6, 4], [18.1, 41.5, 2], [19.6, 37.2, 1], [20.0, 35.4, 1], [22.9, 38.6, 4], [27.6, 39.0, 4], [36.5, 69.0, 3], [37.1, 67.3, 1], [306.2, 436.0, 8], [559.1, 794.4, 4]], "BEB_cross_section_Å²": {"8 eV": 0.09, "10 eV": 0.405, "12 eV": 0.678, "15 eV": 1.75, "20 eV": 5.06, "30 eV": 10.5, "50 eV": 15.3, "70 eV": 16.5, "100 eV": 16.3, "200 eV": 13.2, "500 eV": 7.84, "1000 eV": 4.78}, "its_peak": {"eV": 79, "Å²": 16.6}, "BEB_rate_coefficient_for_Maxwellian_electrons_m³_per_s": {"kT = 2 eV": {"value": 5e-16, "with_the_methods'_highest_and_lowest_ionisation_energies": [4.6e-16, 5e-16]}, "kT = 3 eV": {"value": 3.2e-15, "with_the_methods'_highest_and_lowest_ionisation_energies": [3e-15, 3.2e-15]}, "kT = 5 eV": {"value": 1.9e-14, "with_the_methods'_highest_and_lowest_ionisation_energies": [1.9e-14, 1.9e-14]}, "kT = 10 eV": {"value": 1e-13, "with_the_methods'_highest_and_lowest_ionisation_energies": [1e-13, 1e-13]}}, "on_G₀W₀'s_levels": {"G₀W₀_levels_[binding_eV,kinetic_eV,electrons,make-up]": [[7.9, 28.3, 1, "44% Si 3p, 22% O 2p"], [10.8, 53.2, 1, "66% O 2p, 21% H 1s"], [11.0, 52.5, 1, "62% O 2p, 23% H 1s"], [11.4, 46.8, 2, "51% O 2p, 24% H 1s"], [11.6, 52.3, 2, "55% O 2p, 24% C 2p"], [11.8, 47.3, 1, "45% O 2p, 27% C 2p"], [12.1, 42.0, 1, "33% O 2p, 32% C 2p"], [13.0, 30.9, 1, "40% H 1s, 34% C 2p"], [13.4, 34.0, 3, "44% C 2p, 33% H 1s"], [13.7, 33.0, 4, "46% C 2p, 34% H 1s"], [14.3, 31.6, 2, "44% C 2p, 31% H 1s"], [14.4, 41.5, 2, "52% C 2p, 30% O 2p"], [15.0, 35.8, 2, "38% C 2p, 29% O 2p"], [16.4, 29.6, 4, "54% C 2p, 22% H 1s"], [16.7, 41.8, 2, "42% O 2p, 36% C 2p"], [18.1, 35.6, 2, "34% O 2p, 27% C 2p"], [20.7, 39.9, 4, "32% C 2s, 30% H 1s"], [24.3, 40.4, 4, "51% C 2s, 24% H 1s"], [31.0, 69.0, 3, "65% O 2s"], [31.5, 66.9, 1, "64% O 2s"], [280.2, 435.5, 8, "99% C 1s", "DFT's"], [522.8, 793.8, 4, "100% O 1s", "DFT's"]], "BEB_cross_section_Å²": {"8 eV": 0.016, "10 eV": 0.275, "12 eV": 0.675, "15 eV": 2.29, "20 eV": 6.27, "30 eV": 12.3, "50 eV": 17.4, "70 eV": 18.6, "100 eV": 18.2, "200 eV": 14.6, "500 eV": 8.62, "1000 eV": 5.24}, "its_peak": {"eV": 76, "Å²": 18.6}, "BEB_rate_coefficient_for_Maxwellian_electrons_m³_per_s": {"kT = 2 eV": 4.7e-16, "kT = 3 eV": 3.5e-15, "kT = 5 eV": 2.3e-14, "kT = 10 eV": 1.2e-13}, "agreement": "Its first level, at 7.87 eV, is 6% above ωB97M-V's vertical ionisation energy. Its peak is 12% above that on Hartree–Fock's levels, and its rate at kT = 3 eV is 12% above theirs."}, "in_ωB97M-V": {"dipole_moment_D": 1.42, "mean_polarisability_Å³": 13.6}, "atoms_in_ωB97X-D3(BJ)_Å": "Si 0.000 0.000 0.000; H 1.114 0.821 -0.582; C -2.528 2.908 0.985; C -1.281 2.069 1.193; O -1.311 0.952 0.310; H -2.529 3.772 1.668; H -2.576 3.278 -0.050; H -3.430 2.308 1.180; H -1.225 1.712 2.237; H -0.375 2.676 1.003; C -1.685 -2.692 -2.409; C -1.621 -1.850 -1.148; O -0.426 -1.069 -1.165; H -0.816 -3.364 -2.470; H -1.688 -2.048 -3.302; H -2.602 -3.303 -2.415; H -1.627 -2.495 -0.251; H -2.495 -1.179 -1.080", "run_times": ["ωB97X-D3(BJ) relaxations of a neutral species, with its vibrations, and its single points in four functionals and with spin–orbit coupling, and its ions at that structure, its Hartree–Fock orbitals and its dipole in small fields, in PySCF (18 atoms): 798 s on 8 vCPUs (AMD EPYC).", "ωB97X-D3(BJ) single points of a neutral and its cation, with the neutral's Hartree–Fock orbitals and G0W0 levels, in PySCF (18 atoms): 137 s on 8 vCPUs (Intel Xeon)."]}